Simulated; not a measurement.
{"material": "amorphous SiO₂/largely crystalline HfO₂ with an oxide layer of 75% Sc and 25% Ti", "family": "dipole layers between amorphous silica and largely crystalline hafnia", "design": {"dopant": "Ti", "codopant": "Sc", "share": 75}, "added_cations_1e14_per_cm2": {"Sc": 5.44, "Ti": 1.81}, "method": "Learned potentials made this structure. NEP89 quenched the two films, and PET-MAD relaxed them, and then, with every mass set to 25 u, melted the middle of the stack at 5000 K, held it at 3200 K for 4.5 ps, cooled it to 1400 K in 9 ps and then to 100 K, and relaxed it. r²SCAN at 500 eV (PAW, Γ point, dipole correction) then relaxed it for up to 12 steps, towards 0.12 eV/Å. Atoms tagged 0 stayed where the potentials put them, and those tagged 2 moved as one body. The undoped stacks' and crystalline oxides' values were calculated beforehand in the DFT code, with the same PAW files. A threshold shift is the vacuum step of a blank, which is the same stack with a layer of HfO₂, less this stack's.", "check_against_measurements": "This method missed its check: for six elements, differences between mean shifts were 0.32 V off, where 0.25 was allowed and predicting no change gives 0.44. That supports a large change's direction, and not its size. The other quantities are unchecked. Measured with Sc alone, in other stacks: −0.05 V for a whole film of its oxide, with fixed charge taken out (Adachi et al., ECS Transactions 11(4), 157, 2007). Measured with Ti alone, in other stacks: about +0.25 V for 1 nm of its oxide (Maeng et al., Applied Physics Letters 96, 082905, 2010).", "limits": "There is no silicon channel, gate metal or fixed charge, and the layer was put at the interface by hand. The potentials have no explicit long-range electrostatics. PET-MAD's energies favour large dipoles more than r²SCAN's do, so it probably exaggerates differences between layers. The slab's free faces can set its gap. The melt's height is fixed by an assumed volume for each oxide, which the added thickness mostly repeats.", "note": "This is one small glass. Its step scatters from glass to glass by 0.6 to 1.2 V, depending on the layer, so only the mean of many is a prediction. A state's shares are as the DFT code divides it among the atoms, and another division would give other shares.", "zero_of_the_shifts": "The blank only adds HfO₂ to HfO₂, which should shift nothing, yet its vacuum step lies 0.26 ± 0.05 V from that of the stack with no layer, for an unknown cause. So the zero of these shifts is unsure by about that much, and those from the blank were mostly more negative than the measured ones. This layer's mean shift is negative from the blank and positive from the stack with no layer, so the calculation doesn't show which way it moves a threshold.", "threshold_shift_of_all_cells_V": {"mean": -0.134, "standard_error": 0.06, "cells": 128, "mean_from_the_stack_with_no_layer": 0.131}, "r2SCAN": {"vacuum_step_hafnia_less_silica_eV": -1.834, "slab_gap_eV": 3.412, "highest_filled_state_shares": {"O": 0.95, "Si": 0.04, "Hf": 0.0, "Sc": 0.02, "Ti": 0.0}, "lowest_empty_state_shares": {"O": 0.2, "Si": 0.0, "Hf": 0.05, "Sc": 0.01, "Ti": 0.73}, "threshold_shift_V": 0.539, "largest_force_left_eV_per_angstrom": 0.068, "dopants": {"Sc": {"effective_coordination_number": 4.6, "oxygen_bond_angstrom": 2.054, "share_of_its_oxygens_on_Si": 0.63, "share_of_its_oxygens_on_Hf": 0.48}, "Ti": {"effective_coordination_number": 5.17, "oxygen_bond_angstrom": 1.922, "share_of_its_oxygens_on_Si": 0.09, "share_of_its_oxygens_on_Hf": 0.91}}, "Si_O_Si_bridges": 38, "oxygens_on_one_Si": 20, "O_O_bonds": 0}, "structure_from_the_learned_potentials": {"cell_angstrom": [10.5, 10.5, 29.0], "elements": "O O Si O O O O Si O O O Si O O O Si O Si Si O O O O O O O Si O Si Si O O O Si O O Si O Si O Si O O O O Si O O Si O Si O O O O Si O O Si O O Si Si O O Si Si O Si Si O O O O Hf O O O O O O O O O Hf Hf O Hf Hf O O Hf O Hf O O O Hf O Hf Hf O O O O O O Hf Hf O O O Hf Hf O O Hf O Hf O O Hf O O O Hf O O O O Hf Hf O Hf O O O Hf O O O O Hf Hf O Sc Ti Sc O O O O O O O O O Sc O Ti Sc O Sc Sc O", "tags": "100010011000011001001011001001101010111110011001111100111000010011110011221211122212221211122112112121212221221112121211222212211112221121112121111111111111111111111", "positions_angstrom": [[6.542, 9.076, 10.053], [10.329, 9.98, 5.598], [3.38, 1.358, 6.301], [6.757, 5.049, 8.495], [0.82, 9.384, 10.091], [6.169, 8.656, 5.798], [4.841, 9.188, 7.98], [2.219, 0.09, 13.669], [8.95, 4.173, 16.04], [3.032, 5.545, 5.373], [8.821, 7.913, 5.674], [7.364, 7.682, 6.341], [7.902, 3.769, 6.526], [9.221, 5.541, 13.875], [3.148, 2.11, 10.505], [0.332, 0.782, 6.416], [10.494, 8.426, 7.706], [4.212, 2.06, 9.269], [10.331, 9.633, 8.795], [9.469, 2.91, 8.522], [8.32, 7.137, 10.393], [4.723, 3.605, 9.122], [4.634, 6.187, 9.848], [5.176, 0.776, 9.642], [10.488, 4.592, 6.818], [1.016, 7.548, 5.407], [9.406, 4.072, 13.016], [3.54, 8.05, 6.035], [9.413, 3.357, 6.961], [3.87, 7.244, 10.871], [6.01, 2.002, 14.637], [0.295, 0.471, 8.02], [6.258, 4.364, 11.083], [10.304, 8.426, 6.076], [1.247, 0.156, 14.923], [1.853, 0.997, 5.98], [1.26, 8.5, 11.395], [4.35, 6.803, 12.341], [3.477, 2.206, 12.057], [7.623, 2.198, 17.504], [7.445, 9.373, 14.751], [9.912, 2.078, 6.094], [6.963, 6.157, 6.038], [4.913, 1.401, 12.386], [0.737, 4.895, 9.282], [3.625, 4.202, 6.139], [1.872, 6.428, 7.538], [2.247, 7.288, 10.92], [7.827, 8.337, 9.439], [4.132, 8.82, 10.471], [5.594, 4.849, 9.706], [6.04, 9.911, 13.982], [3.558, 1.579, 7.908], [3.666, 2.724, 5.449], [3.744, 3.618, 12.757], [5.149, 9.641, 9.506], [2.288, 1.541, 12.936], [4.324, 0.111, 5.834], [2.386, 6.914, 6.054], [5.187, 4.408, 6.506], [7.48, 7.823, 7.941], [4.468, 6.212, 13.856], [4.714, 9.126, 6.379], [2.556, 3.998, 7.362], [0.345, 3.444, 13.245], [5.257, 0.812, 13.861], [9.784, 5.418, 15.436], [9.128, 4.688, 11.558], [6.7, 4.818, 6.883], [1.29, 4.928, 7.774], [3.073, 5.674, 14.531], [8.835, 9.614, 9.334], [6.431, 5.744, 23.563], [1.181, 8.498, 21.802], [3.038, 3.456, 18.158], [1.173, 5.77, 21.611], [6.354, 9.898, 19.878], [1.181, 7.685, 18.067], [9.696, 1.916, 19.504], [4.685, 8.5, 21.791], [4.684, 0.524, 21.606], [6.431, 0.494, 23.558], [6.301, 4.598, 20.04], [2.929, 5.745, 23.557], [9.934, 9.618, 22.1], [8.179, 1.78, 23.195], [1.949, 5.24, 17.708], [8.18, 7.029, 23.193], [1.098, 1.0, 19.534], [2.979, 7.184, 19.769], [4.735, 7.563, 17.941], [4.681, 1.782, 23.189], [4.68, 3.248, 21.8], [4.648, 0.833, 19.413], [6.41, 1.977, 19.768], [9.931, 8.182, 23.627], [4.904, 7.49, 14.72], [8.07, 0.797, 19.473], [6.429, 8.185, 23.614], [4.709, 6.055, 19.493], [4.681, 7.034, 23.184], [9.971, 1.883, 16.263], [6.429, 2.935, 23.624], [8.137, 3.142, 13.547], [1.177, 3.245, 21.8], [9.928, 5.74, 23.563], [8.187, 8.494, 21.802], [9.843, 8.569, 18.357], [9.926, 4.364, 22.093], [9.928, 2.933, 23.62], [2.925, 4.604, 19.937], [10.06, 4.665, 19.709], [8.193, 5.989, 19.529], [2.927, 4.366, 22.093], [8.188, 7.42, 18.029], [2.934, 8.184, 23.614], [2.971, 8.666, 18.348], [9.934, 0.492, 23.572], [8.102, 2.165, 15.485], [4.835, 4.684, 18.002], [2.928, 2.934, 23.62], [2.934, 9.617, 22.089], [8.186, 0.519, 21.615], [4.682, 5.769, 21.607], [1.13, 2.56, 18.1], [1.179, 1.781, 23.192], [2.935, 0.493, 23.556], [3.797, 0.098, 14.41], [10.097, 6.811, 16.192], [6.444, 7.134, 19.766], [4.595, 9.047, 15.72], [6.431, 4.366, 22.094], [8.177, 3.241, 21.8], [1.178, 7.031, 23.191], [8.246, 9.926, 18.054], [10.033, 9.885, 19.925], [8.178, 5.769, 21.611], [1.234, 6.033, 19.486], [2.423, 2.607, 15.921], [2.933, 9.957, 19.911], [1.176, 0.522, 21.611], [1.245, 10.424, 17.799], [6.437, 9.617, 22.089], [6.537, 8.594, 18.279], [6.655, 8.905, 16.157], [2.083, 3.804, 14.223], [6.29, 3.439, 18.498], [1.708, 6.545, 16.17], [4.752, 2.276, 17.942], [8.086, 8.269, 13.822], [4.608, 10.023, 17.741], [5.702, 5.17, 13.925], [9.935, 7.169, 19.786], [2.817, 8.389, 16.247], [0.831, 4.929, 15.294], [8.24, 0.242, 15.043], [7.87, 4.53, 18.232], [8.823, 7.071, 12.392], [2.035, 9.456, 12.55], [1.151, 1.327, 16.4], [9.578, 3.35, 18.01], [0.02, 7.854, 12.163], [6.042, 3.638, 12.912], [9.379, 4.573, 9.618], [2.945, 1.954, 19.654]]}, "structure_after_r2SCAN": {"cell_angstrom": [10.5, 10.5, 29.0], "elements": "O O Si O O O O Si O O O Si O O O Si O Si Si O O O O O O O Si O Si Si O O O Si O O Si O Si O Si O O O O Si O O Si O Si O O O O Si O O Si O O Si Si O O Si Si O Si Si O O O O Hf O O O O O O O O O Hf Hf O Hf Hf O O Hf O Hf O O O Hf O Hf Hf O O O O O O Hf Hf O O O Hf Hf O O Hf O Hf O O Hf O O O Hf O O O O Hf Hf O Hf O O O Hf O O O O Hf Hf O Sc Ti Sc O O O O O O O O O Sc O Ti Sc O Sc Sc O", "tags": "100010011000011001001011001001101010111110011001111100111000010011110011221211122212221211122112112121212221221112121211222212211112221121112121111111111111111111111", "positions_angstrom": [[6.537, 9.088, 10.05], [10.329, 9.98, 5.598], [3.38, 1.358, 6.301], [6.757, 5.049, 8.495], [0.804, 9.37, 10.087], [6.169, 8.656, 5.798], [4.841, 9.188, 7.98], [2.144, 0.075, 13.558], [8.835, 4.168, 15.886], [3.032, 5.545, 5.373], [8.821, 7.913, 5.674], [7.364, 7.682, 6.341], [7.902, 3.769, 6.526], [9.106, 5.526, 13.756], [3.061, 2.142, 10.416], [0.332, 0.782, 6.416], [10.494, 8.426, 7.706], [4.202, 2.065, 9.259], [10.331, 9.633, 8.795], [9.469, 2.91, 8.522], [8.335, 7.143, 10.315], [4.723, 3.605, 9.122], [4.614, 6.207, 9.736], [5.142, 0.773, 9.664], [10.488, 4.592, 6.818], [1.016, 7.548, 5.407], [9.292, 4.063, 12.899], [3.54, 8.05, 6.035], [9.413, 3.357, 6.961], [3.84, 7.212, 10.795], [5.918, 1.982, 14.558], [0.295, 0.471, 8.02], [6.197, 4.439, 11.087], [10.304, 8.426, 6.076], [1.141, 0.161, 14.782], [1.853, 0.997, 5.98], [1.246, 8.445, 11.352], [4.31, 6.677, 12.235], [3.348, 2.231, 11.969], [7.547, 2.175, 17.34], [7.353, 9.382, 14.558], [9.912, 2.078, 6.094], [6.963, 6.157, 6.038], [4.806, 1.466, 12.308], [0.739, 4.9, 9.28], [3.625, 4.202, 6.139], [1.872, 6.428, 7.538], [2.219, 7.245, 10.833], [7.822, 8.368, 9.415], [4.124, 8.796, 10.465], [5.573, 4.871, 9.68], [5.94, 9.919, 13.804], [3.558, 1.579, 7.908], [3.666, 2.724, 5.449], [3.588, 3.641, 12.675], [5.132, 9.637, 9.508], [2.165, 1.503, 12.791], [4.324, 0.111, 5.834], [2.386, 6.914, 6.054], [5.187, 4.408, 6.506], [7.48, 7.823, 7.941], [4.373, 6.174, 13.778], [4.714, 9.126, 6.379], [2.556, 3.998, 7.362], [0.224, 3.424, 13.137], [5.156, 0.82, 13.755], [9.659, 5.433, 15.311], [9.044, 4.718, 11.459], [6.7, 4.818, 6.883], [1.29, 4.928, 7.774], [2.938, 5.719, 14.424], [8.826, 9.642, 9.316], [6.336, 5.784, 23.339], [1.086, 8.538, 21.578], [2.953, 3.481, 17.927], [1.078, 5.81, 21.387], [6.263, 9.939, 19.658], [1.09, 7.72, 17.869], [9.602, 1.941, 19.309], [4.59, 8.54, 21.566], [4.589, 0.565, 21.382], [6.337, 0.534, 23.334], [6.186, 4.638, 19.82], [2.834, 5.785, 23.333], [9.839, 9.658, 21.876], [8.084, 1.821, 22.971], [1.887, 5.287, 17.505], [8.085, 7.07, 22.968], [1.006, 1.041, 19.331], [2.896, 7.231, 19.556], [4.649, 7.609, 17.704], [4.586, 1.823, 22.965], [4.585, 3.288, 21.576], [4.554, 0.869, 19.201], [6.314, 2.019, 19.578], [9.836, 8.223, 23.403], [4.834, 7.491, 14.558], [7.974, 0.831, 19.24], [6.334, 8.225, 23.39], [4.61, 6.09, 19.263], [4.586, 7.075, 22.96], [9.887, 1.89, 16.09], [6.334, 2.975, 23.4], [8.02, 3.138, 13.409], [1.082, 3.286, 21.575], [9.833, 5.781, 23.339], [8.092, 8.535, 21.578], [9.746, 8.564, 18.144], [9.831, 4.405, 21.868], [9.833, 2.973, 23.396], [2.835, 4.646, 19.719], [9.982, 4.7, 19.49], [8.1, 6.011, 19.314], [2.833, 4.406, 21.868], [8.088, 7.422, 17.823], [2.839, 8.224, 23.39], [2.871, 8.708, 18.146], [9.839, 0.532, 23.348], [8.011, 2.148, 15.319], [4.748, 4.715, 17.78], [2.834, 2.974, 23.396], [2.839, 9.657, 21.865], [8.092, 0.559, 21.39], [4.587, 5.81, 21.383], [1.031, 2.611, 17.912], [1.084, 1.821, 22.968], [2.84, 0.533, 23.332], [3.704, 0.124, 14.304], [9.966, 6.846, 16.032], [6.347, 7.163, 19.556], [4.519, 9.034, 15.568], [6.336, 4.406, 21.87], [8.082, 3.282, 21.576], [1.083, 7.072, 22.967], [8.163, 9.932, 17.848], [9.955, 9.913, 19.7], [8.083, 5.809, 21.387], [1.156, 6.068, 19.274], [2.357, 2.643, 15.762], [2.838, 10.002, 19.706], [1.082, 0.563, 21.387], [1.197, 10.475, 17.6], [6.343, 9.658, 21.865], [6.461, 8.612, 18.081], [6.587, 8.923, 15.97], [1.953, 3.853, 14.092], [6.196, 3.456, 18.298], [1.602, 6.591, 15.975], [4.676, 2.304, 17.73], [7.98, 8.26, 13.645], [4.501, 10.063, 17.54], [5.544, 5.082, 13.969], [9.84, 7.195, 19.585], [2.717, 8.416, 16.049], [0.7, 4.94, 15.186], [8.174, 0.241, 14.822], [7.793, 4.52, 18.064], [8.79, 7.044, 12.285], [2.039, 9.38, 12.502], [1.073, 1.358, 16.226], [9.511, 3.364, 17.824], [0.022, 7.789, 12.134], [5.919, 3.625, 12.86], [9.365, 4.617, 9.543], [2.859, 1.996, 19.428]]}, "run_times": ["melt and quench of 2 cells with the learned potential PET-MAD, 64 runs (165 atoms): 2,443 to 5,454 s each on 4 vCPUs (AMD EPYC, Intel Xeon).", "r²SCAN relaxation, 128 runs (165 atoms): 82 to 1,142 s each on 16 vCPUs (AMD EPYC, Intel Xeon).", "HSE06 single point, 4 runs (165 atoms): 401 to 666 s each on 16 vCPUs (AMD EPYC)."]}